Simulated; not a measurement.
{"formula": "KCuThSe3", "space_group": "Cmcm", "property": "Bader charges", "method": {"name": "r²SCAN+rVV10, with Bader's analysis of the density", "program": "our DFT code", "known_error": "In our tests on over 100 crystals, our DFT code's and VASP's mean charges of an element differed by 0.01 e in the median, and by about 0.3 e at most, in perchlorates, where our DFT code's match a calculation with all the electrons."}, "notes": ["A Bader charge is not an oxidation state: in a salt it's usually smaller, and in an alloy it also counts how the atoms share the space.", "Our own script averages the atoms' charges, and gives any maximum of the density on a bond between two like atoms of a non-metal or metalloid to those atoms.", "The values leave out spin–orbit coupling.", "The remaining notes are on the crystal's structure and ground state.", "r²SCAN+rVV10 puts Cu's and Ag's filled d levels too high, so such a compound's gap is typically 0.6 to 1.1 eV too narrow, and can close."], "structure": {"cell": {"a": 4.188, "b": 14.241, "c": 10.898}, "sites": [["K", "4c", 0, 0.254, 0.25], ["Cu", "4c", 0, 0.5315, 0.25], ["Th", "4a", 0, 0, 0], ["Se", "4c", 0, 0.9313, 0.25], ["Se", "8f", 0, 0.3684, 0.5682]], "relaxed_in": "r²SCAN+rVV10", "starting_structure": "a calculated one from the Open Quantum Materials Database"}, "values": {"mean_charges_e": {"K": 0.82, "Cu": 0.3, "Th": 2.21, "Se": -1.11}, "mean_basin_volumes_Å3": {"K": 21.2, "Cu": 15.1, "Th": 21.4, "Se": 35.0}}, "ground_state": {"method": "r²SCAN+rVV10", "program": "our DFT code", "energy_above_hull_meV_per_atom": 0, "magnetic_order": "none"}, "run_times": {"this_property": ["Our DFT code, r²SCAN+rVV10 single point with Bader charges (12 atoms, 144 k-points): 51 s on 4 vCPUs (Intel Xeon)."]}}